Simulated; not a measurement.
{"formula": "Ba3ScPu2O9", "space_group": "P3m1", "property": "relaxed structure and formation energy", "method": {"name": "r²SCAN+U (U = 1 eV on Pu)", "program": "dft", "known_error": "On 18 oxides and halides of Np and Pu in our tests, each left out of the fit of its elements' energies, it missed measured formation enthalpies by 0.04 eV per atom on average, but, partly against estimated enthalpies, it put some halides 0.05 to 0.27 too low."}, "notes": ["A learned potential took the relaxation's first steps, and DFT finished it. No distortion of lower symmetry was looked for, except any that an order of spins or orbitals brings, so the crystal may be unstable against one.", "The values with spin–orbit coupling rest on a further run, with no atom moved and the spins started along c. All the others leave it out.", "The hull is built from a list of measured and predicted phases of these elements, in the same method. Most of those were relaxed by a learned potential and then loosely by DFT, which in a few left the potential's cell as it was.", "The energies of the metals with a U, and of O₂, F₂ and Cl₂, each have a shift that is fitted to measured formation enthalpies.", "The density takes Pu's mass number as 244.", "A label such as Ba1 counts that element's sites, in the structure's order.", "The formation energy is relative to bcc Ba, hcp Sc (ferromagnetic in r²SCAN, unlike the real metal; the moments lower that metal by about 40 meV per Sc atom), Pu's fitted energy and O₂'s fitted energy.", "Our list of phases has no other structure of this formula, so none was compared.", "The moments on plutonium are the spins alone, without the orbital moment, which opposes the spin and is usually as large or larger. The real moments on plutonium, and their order, may be quite different, or they may vanish.", "Plutonium has no stable isotope, so this crystal is radioactive.", "The formation energy isn't corrected for spin–orbit coupling.", "In our tests on NpO₂ and PuO₂, the gap in r²SCAN+U was 0.9 to 1.4 eV too narrow (against the measured gaps in McCleskey et al., J. Appl. Phys. 113, 013515, 2013).", "r²SCAN+U can choose the wrong magnetic order, or give one to a crystal that really has none.", "With a U, an order of the f orbitals can distort a crystal far more than it really does."], "caution": "Some of these results are doubtful; see the notes after them.", "structure": {"cell": {"a": 6.061, "c": 7.49}, "sites": [["Ba", "1a", 0, 0, 0], ["Ba", "1b", "1/3", "2/3", 0.3416], ["Ba", "1c", "2/3", "1/3", 0.6526], ["Sc", "1a", 0, 0, 0.5005], ["Pu", "1b", "1/3", "2/3", 0.8222], ["Pu", "1c", "2/3", "1/3", 0.1726], ["O", "3d", 0.1635, 0.8365, 0.6568], ["O", "3d", 0.5023, 0.4977, 0.0055], ["O", "3d", 0.8336, 0.1664, 0.3328]], "relaxed_in": "r²SCAN+U (U = 1 eV on Pu)", "before_relaxation": {"source": "a calculated one from the Alexandria database", "space_group": "P-3m1", "cell": {"a": 6.093, "c": 7.495}, "sites": [["Ba", "1a", 0, 0, 0], ["Ba", "2d", "1/3", "2/3", 0.344], ["Sc", "1b", 0, 0, 0.5], ["Pu", "2d", "1/3", "2/3", 0.8274], ["O", "3e", 0.5, 0, 0], ["O", "6i", 0.1654, 0.8346, 0.664]]}}, "values": {"formation_energy_eV_per_atom": -3.386, "energy_above_hull_meV_per_atom": 19, "band_gap_eV": 1.26, "gap_is_direct": false, "least_direct_gap_eV": 1.64, "density_g_per_cm3": 7.59, "volume_Å3_per_atom": 15.89, "magnetic_order": "ferrimagnetic", "kind_of_order_is_decided_in_this_method": false, "net_moment_μB_per_formula_unit": 1.0, "band_gap_with_spin_orbit_eV": 1.24, "dimensions_of_bonding": 3, "is_polar": false, "nearest_neighbours_Å": {"Sc–O": 2.08, "Pu–O": 2.12, "Ba–O": 2.96}, "neighbours": {"Ba1, Ba2 and Ba3": "12 O at 2.96 to 3.16 Å [BaO₁₂ cuboctahedron]", "Sc": "6 O (3 at 2.08 and 3 at 2.15 Å) [ScO₆ octahedron]", "Pu1": "6 O (3 at 2.17 and 3 at 2.24 Å) [PuO₆ octahedron]", "Pu2": "6 O (3 at 2.12 and 3 at 2.13 Å) [PuO₆ octahedron]", "O1 and O3": "1 Sc at 2.08 to 2.15 Å, 1 Pu at 2.12 to 2.17 Å and 4 Ba at 2.96 to 3.09 Å", "O2": "2 Pu at 2.13 and 2.24 Å (178° apart) and 4 Ba (2 at 3.03, 1 at 3.08 and 1 at 3.16 Å)"}, "shortest_distances_of_other_pairs_Å": {"Ba–Pu": 3.6, "Ba–Sc": 3.68}, "lowest_mixture_of_other_formulas": [{"formula": "Ba2ScPuO6", "space_group": "Fm-3m", "share_of_atoms": 0.667, "formation_energy_eV_per_atom": -3.417, "structure_is_by_analogy": true}, {"formula": "BaPuO3", "space_group": "Pnma", "share_of_atoms": 0.333, "formation_energy_eV_per_atom": -3.381, "structure_is_from": "the Materials Project"}], "energy_above_that_mixture_meV_per_atom": 19}, "notes_on_the_results": {"notes": ["The crystal's structure is within 0.1 Å of space group P-3m1.", "The crystal's relaxation began in space group P-3m1 with 15 atoms in the primitive cell, and didn't keep that symmetry.", "Through its 12 O, Ba1 shares faces with 6 Ba, 2 Sc and 6 Pu, and corners with 12 Ba. Through their 12 O, Ba2 and Ba3 each share faces with 6 Ba, 3 Sc and 5 Pu, and corners with 12 Ba. Through its 6 O, Sc shares faces with 8 Ba, and corners with 6 Pu. Through its 6 O, each Pu shares faces with 8 Ba, and corners with 3 Sc and 3 Pu (Pu–O–Pu 178°).", "The magnetic order is undecided, since the lowest states are too close to rank with confidence.", "Occupations of the f shells' natural orbitals, out of 1 for each spin, with U = 1 eV on Pu: Pu2, majority 0.99 × 3, 0.31 × 2, 0.30, 0.00 and minority 0.22, 0.21 × 2, 0.08 × 3, 0.00; Pu1, majority 0.99 × 4, 0.17 × 2, 0.13 and minority 0.12 × 2, 0.11, 0.05 × 3, 0.00. These 5f orbitals are found without spin–orbit coupling, which would mix them, so the real states are combinations of them.", "The electrons with a U may settle in several states, and this is the lowest that a search found in this cell. The orbitals with a U have less symmetry than the starting structure, and the atoms were free to follow.", "The band gap runs from the top of the valence bands at K in the majority spin to the bottom of the conduction bands at L in the other. The least direct gap within one spin lies at K."]}, "run_times": {"relaxation_and_ground_state": ["The learned potential PET-OMat, first guess at the structure, which DFT may not use (15 atoms): 7 s on 4 vCPUs (AMD EPYC).", "r²SCAN+U single point, 16 runs (spin-polarised): from 19 s to 4.6 min (both of those: 15 atoms, 36 k-points) on 4 vCPUs, summing to 21 min.", "r²SCAN+U single point, 4 runs (30 atoms, spin-polarised, light settings): from 30 s (18 k-points) to 45 s (24 k-points) on 16 vCPUs, summing to 2.6 min.", "r²SCAN+U search for the lowest filling of the orbitals, 3 runs (15 atoms, 18 k-points, spin-polarised, light settings): 13 s to 4.6 min each on 4 vCPUs, summing to 8.7 min.", "r²SCAN+U relaxation, 7 runs (spin-polarised): from 22 s (15 atoms, 36 k-points, 4 steps) to 5.4 min (15 atoms, 100 k-points, 15 steps) on 16 vCPUs, summing to 16 min.", "r²SCAN+U single point with band energies, 2 runs (15 atoms, 144 k-points, spin-polarised): 34 s (bands at 13 k-points) and 39 s (bands at 39 k-points) on 16 vCPUs.", "r²SCAN+U single point with band energies (15 atoms, 36 k-points, bands at 12 k-points, spin-polarised): 30 s on 4 vCPUs (AMD EPYC).", "r²SCAN+U+SOC single point with band energies (15 atoms, 36 k-points, bands at 12 k-points): 54 s on 16 vCPUs (AMD EPYC).", "Together these used 7.6 vCPU-hours."]}}